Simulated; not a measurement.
{"formula": "Rb5LiNiSi2O8", "space_group": "C2/c", "property": "relaxed structure and formation energy", "method": {"name": "r²SCAN+U (U = 2.4 eV on Ni)", "program": "dft", "known_error": "On oxides and halides with a U in our tests, it missed measured formation enthalpies by 0.03 eV per atom and volumes by 1% on average. Its competing phases and elements may have used any of our builds. Put on one zero, their energies agreed within 0.13 meV per atom in nine of ten, but about one magnetic run in fifty ended in another state."}, "notes": ["A learned potential took the relaxation's first steps, and DFT finished it. No distortion of lower symmetry was looked for, except any that an order of spins or orbitals brings, so the crystal may be unstable against one.", "The hull is built from a list of measured and predicted phases of these elements, in the same method. Most of those were relaxed by a learned potential and then loosely by DFT, which in a few left the potential's cell as it was.", "The energies of the metals with a U, and of O₂, F₂ and Cl₂, each have a shift that is fitted to measured formation enthalpies.", "A label such as Rb1 counts that element's sites, in the structure's order.", "Our list of phases has no other structure of this formula, so none was compared.", "In a compound of low-spin Fe, Co or Ni without moments, the gap in r²SCAN+U can be too wide as well as too narrow."], "values": {"formation_energy_eV_per_atom": -2.284, "energy_above_hull_meV_per_atom": 19, "band_gap_eV": 2.93, "gap_is_direct": true, "least_direct_gap_eV": 2.93, "density_g_per_cm3": 3.77, "volume_Å3_per_atom": 17.52, "magnetic_order": "none", "dimensions_of_bonding": 3, "is_polar": false, "nearest_neighbours_Å": {"Si–O": 1.62, "Ni–O": 1.9, "Li–O": 1.93, "Rb–O": 2.78}, "neighbours": {"Rb1": "6 O (2 at 2.80, 2 at 2.89 and 2 at 3.02 Å)", "Rb2": "6 O at 2.81 to 3.42 Å and 1 Li at 3.39 Å [1 more O at 3.69 Å]", "Rb3": "7 O at 2.78 to 3.32 Å and 1 Li at 3.30 Å [1 more O at 3.58 Å]", "Li": "4 O (2 at 1.93 and 2 at 1.98 Å) [LiO₄, with angles of 83, 117, 119 and 130°]", "Ni": "4 O (2 at 1.90 and 2 at 1.91 Å) [NiO₄ square, angles 81 to 99°]", "Si": "4 O (2 at 1.62 and 2 at 1.66 Å) [SiO₄ tetrahedron, angles 97 to 115°]", "O1 and O4": "1 Si at 1.66 Å, 1 Ni at 1.90 to 1.91 Å (Si–O–Ni 91°) and 4 Rb at 2.78 to 3.42 Å", "O2": "1 Si at 1.62 Å, 1 Li at 1.98 Å and 4 Rb (2 at 2.84 to 2.89 and 2 at 3.24 to 3.31 Å)", "O3": "1 Si at 1.62 Å, 1 Li at 1.93 Å and 4 Rb at 2.80 to 3.12 Å"}, "shortest_distances_of_other_pairs_Å": {"Li–Si": 2.43, "Ni–Si": 2.54, "Rb–Si": 3.41, "Rb–Rb": 3.51, "Rb–Ni": 3.63}, "lowest_mixture_of_other_formulas": [{"formula": "Rb6Si2O7", "space_group": "P2_1/c", "share_of_atoms": 0.441, "formation_energy_eV_per_atom": -2.388, "structure_is_from": "the Materials Project"}, {"formula": "Rb2Li2SiO4", "space_group": "P-1", "share_of_atoms": 0.265, "formation_energy_eV_per_atom": -2.459, "structure_is_from": "the Materials Project"}, {"formula": "Rb2SiO3", "space_group": "P2_1/c", "share_of_atoms": 0.176, "formation_energy_eV_per_atom": -2.572, "structure_is_from": "the Materials Project"}, {"formula": "NiO", "space_group": "Fm-3m", "share_of_atoms": 0.118, "formation_energy_eV_per_atom": -1.234, "structure_is_from": "the Materials Project"}], "energy_above_that_mixture_meV_per_atom": 19}, "measured": ["Measured at an unlisted temperature: a = 8.600 Å, b = 10.262 Å, c = 13.761 Å and β = 101.28° (Hoppe and Hofmann, Zeitschrift für anorganische und allgemeine Chemie 569, 31, 1989; COD 1535528). The relaxed volume is the same. In the measured cell, the relaxed fractional coordinates put every atom within 0.04 Å of its measured place.", "Measured: volume 17.51 Å³/atom (diffraction)."], "structure": {"cell": {"a": 8.6, "b": 10.26, "c": 13.777, "beta": 101.47}, "sites": [["Rb", "4e", 0, 0.1323, 0.25], ["Rb", "8f", 0.1065, 0.352, 0.5723], ["Rb", "8f", 0.2251, 0.1839, 0.85], ["Li", "4e", 0, 0.4583, 0.25], ["Ni", "4a", 0, 0, 0], ["Si", "8f", 0.2484, 0.4692, 0.3694], ["O", "8f", 0.0694, 0.0898, 0.6211], ["O", "8f", 0.1115, 0.3598, 0.3671], ["O", "8f", 0.1953, 0.4438, 0.77], ["O", "8f", 0.216, 0.0562, 0.0269]], "relaxed_in": "r²SCAN+U (U = 2.4 eV on Ni)", "before_relaxation": {"source": "a measured one from the Crystallography Open Database", "space_group": "C2/c", "cell": {"a": 8.6, "b": 10.262, "c": 13.761, "beta": 101.28}, "sites": [["Rb", "4e", 0, 0.1332, 0.25], ["Rb", "8f", 0.104, 0.3528, 0.573], ["Rb", "8f", 0.2246, 0.1832, 0.8497], ["Li", "4e", 0, 0.461, 0.25], ["Ni", "4a", 0, 0, 0], ["Si", "8f", 0.2481, 0.4694, 0.37], ["O", "8f", 0.0724, 0.0901, 0.6203], ["O", "8f", 0.1124, 0.3621, 0.3683], ["O", "8f", 0.1972, 0.4442, 0.7721], ["O", "8f", 0.216, 0.0557, 0.0264]]}}, "notes_on_the_results": {"notes": ["Through its 4 O, Li shares edges with 2 Si. Through its 4 O, Ni shares edges with 2 Si. Through its 4 O, Si shares edges with 1 Li and 1 Ni. That count leaves out Rb.", "The formation energy is relative to bcc Rb, bcc Li, Ni's fitted energy, diamond Si and O₂'s fitted energy.", "The relaxed crystal is itself among the listed phases, one from the Materials Project, and the Materials Project or the COD lists a sample in its space group.", "This is the lowest state found from six collinear starts. With the two compared states relaxed and with the full k-points, this state lies 58 meV per Ni below parallel spins.", "Occupations of the d shells' natural orbitals, out of 1 for each spin, with U = 2.4 eV on Ni: Ni, 1.00 × 3, 0.92, 0.36 in both spins.", "A run that starts from free atoms' orbitals, with high parallel spins, ends instead in another insulating state with moments of 1.6 μB. That lies 7 meV per atom above the lowest state that a search of the orbitals finds, with both on a starting guess that a learned potential had relaxed and DFT hadn't.", "The band gap is direct, at the zone-boundary point k = (0, 1, 0). The conduction bands are as low at the zone-boundary point k = (0.5, 0.5, 0), to within 0.01 eV. Here k is in the reciprocal axes of the conventional cell."]}, "run_times": {"relaxation_and_ground_state": ["The learned potential PET-OMat, first guess at the structure, which DFT may not use (34 atoms): 12 s on 4 vCPUs (AMD EPYC).", "r²SCAN+U single point, 15 runs: from 13 s (34 atoms, 42 k-points, spin-polarised, light settings) to 54 s (34 atoms, 30 k-points, spin-polarised, light settings) on 16 vCPUs, summing to 5.8 min.", "r²SCAN+U single point (34 atoms, 12 k-points, light settings): 14 s on 4 vCPUs (AMD EPYC).", "r²SCAN+U search for the lowest filling of the orbitals (34 atoms, 9 k-points, spin-polarised, light settings): 14 min on 4 vCPUs (Intel Xeon).", "r²SCAN+U relaxation, 2 runs (34 atoms, 18 k-points): 17 s (6 steps) and 29 s (spin-polarised, 7 steps) on 16 vCPUs (AMD EPYC).", "r²SCAN+U single point with band energies, 2 runs (34 atoms, 72 k-points): 21 s (bands at 33 k-points) and 27 s (bands at 53 k-points) on 16 vCPUs (AMD EPYC).", "Together these used 2.9 vCPU-hours."]}}